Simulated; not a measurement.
{"formula": "K3PuNb2O9", "space_group": "P-3m1", "property": "effective masses", "method": {"name": "r²SCAN without spin–orbit coupling or phonons, as the bare bands' conductivity masses, averaged over each edge's carriers at 300 K", "program": "The DFT code and BoltzTraP2 26.3.1"}, "notes": ["A carrier's mass is the harmonic mean over directions.", "The distance to the next band is the least at one k-point, among the states within 0.1 eV of the edge.", "The masses are averaged over magnetic domains.", "The moments are held in their order, which a real crystal may have lost at 300 K. Another order, even of nearly the same energy, can halve or double a heavy mass.", "Values are capped at 50 mₑ. A heavier mass is only rough, and the interpolation's noise can make it far too light.", "In reality an actinide's 5f bands are much changed by spin–orbit coupling and by correlation, which are left out, so the figures for any edge that is made of them are only a rough guide.", "The remaining notes are on the crystal's structure and ground state.", "A partly filled 5f shell has several states in r²SCAN, and a calculation can end in one that is up to 0.1 eV per atom above the lowest, with another gap and another ranking of the magnetic orders.", "r²SCAN puts the filled 5f levels of plutonium too high and the empty ones too low, so the real gap may be much wider than r²SCAN's, as it was by 1.5 to 2 eV in our tests of three dioxides.", "r²SCAN can choose the wrong magnetic order, or give one to a crystal that really has none."], "caution": "Some of these results are doubtful; see the notes after them.", "values": {"electron_mass_mₑ": "over 50", "electron_masses_by_direction_mₑ": {"in the ab plane": "over 50", "along c": "over 50"}, "electron_density_of_states_mass_mₑ": 25, "effective_density_of_conduction_states_at_300_K_per_cm3": 3.2e+21, "distance_to_the_next_conduction_band_of_its_spin_eV": 0.38, "hole_mass_mₑ": 5.7, "hole_masses_by_direction_mₑ": {"in the ab plane": 4.4, "along c": 13}, "hole_density_of_states_mass_mₑ": 7.0, "effective_density_of_valence_states_at_300_K_per_cm3": 4.7e+20, "distance_to_the_next_valence_band_of_its_spin_eV": 0.02}, "structure": {"cell": {"a": 5.769, "c": 7.087}, "sites": [["K", "1a", 0, 0, 0], ["K", "2d", "1/3", "2/3", 0.3313], ["Pu", "1b", 0, 0, 0.5], ["Nb", "2d", "1/3", "2/3", 0.8412], ["O", "3e", 0.5, 0, 0], ["O", "6i", 0.1726, 0.8274, 0.6764]], "relaxed_in": "r²SCAN", "starting_structure": "a calculated one from the Alexandria database"}, "ground_state": {"method": "r²SCAN", "program": "dft", "energy_above_hull_meV_per_atom": 29, "magnetic_order": "antiferromagnetic"}, "notes_on_the_results": {"notes": ["Electrons: 560 mₑ in the ab plane and 410 along c, with a harmonic mean of 500. Their density-of-states mass, with all bands and valleys, is 25.3 mₑ. At the edge's own wavevector, the next band of its spin lies 0.38 eV higher. Among the states within 0.1 eV of the edge, that vertical distance is no smaller.", "The gap of these bands, 1.20 eV, is well under HSE06's, 2.65, so their edges may be other states than the real ones, or have other shapes.", "The magnetic cell is twice as large as the crystal's primitive cell. That folds the bands, so the next band can be the same one, brought from another wavevector.", "The remaining notes are on the crystal's structure and ground state.", "The ground state's moments on plutonium are the spins alone, without the orbital moments that spin–orbit coupling brings. The real moments on plutonium, and their order, may be quite different, or they may vanish.", "A distortion to a lower symmetry shifts atoms by up to 0.01 Å, which is averaged out in the structure that is given."], "on_the_method": {"known_error": "We have no test on magnets or on bands as narrow as its electrons' and holes', whose masses depend strongly on the functional, and whose real carriers often hop as small polarons."}}, "run_times": {"this_property": ["r²SCAN single point with band energies, 5 runs (30 atoms, 96 k-points, spin-polarised): from 20 min (bands at 61 k-points) to 43 min (bands at 320 k-points) on 16 vCPUs (Intel Xeon), summing to 2.5 h.", "BoltzTraP2, band interpolation and Boltzmann transport (30 atoms, 16 bands, 592 irreducible k-points): 11 s on 4 vCPUs (AMD EPYC).", "Together these used 40 vCPU-hours."]}}